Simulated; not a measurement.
{"formula": "CeCu5Sn", "space_group": "Pnma", "property": "relaxed structure and formation energy", "method": {"name": "r²SCAN", "program": "dft", "known_error": "On alloys and other crystals with few anions or none in our tests, it missed measured formation enthalpies by 0.05 eV per atom and volumes by 1.5% on average. Its competing phases and elements may have used any of our builds. Put on one zero, their energies agreed within 0.13 meV per atom in nine of ten, but about one magnetic run in fifty ended in another state."}, "notes": ["A learned potential took the relaxation's first steps, and DFT finished it. No distortion of lower symmetry was looked for, except any that an order of spins or orbitals brings, so the crystal may be unstable against one.", "The values with spin–orbit coupling rest on a further run, with no atom moved and the spins started along c. All the others leave it out.", "The hull is built from a list of measured and predicted phases of these elements, in the same method. Most of those were relaxed by a learned potential and then loosely by DFT, which in a few left the potential's cell as it was.", "In our tests the cohesive energies of 22 transition metals missed by 0.4 eV per atom on average, and a compound carries its elements' errors in proportion.", "The states at the Fermi level are averaged over about 0.1 eV.", "A label such as Cu1 counts that element's sites, in the structure's order.", "The formation energy is relative to fcc Ce, fcc Cu and grey Sn.", "Our list of phases has no other structure of this formula, so none was compared.", "r²SCAN leaves the 4f electron of trivalent Ce at the Fermi level, which can make an insulator a metal. A partly filled 4f shell has several states in r²SCAN, and a calculation can end in one that is up to 0.1 eV per atom above the lowest. r²SCAN puts grey tin, the reference for Sn, about 0.1 eV per atom too far below white tin, the metal (against the real difference in Mehl et al., arXiv:2010.07168). So a metal's formation energy can be about 0.1 eV too high for each Sn atom, as our fit to measured intermetallics also finds, with a wide scatter. That changes its energy above the hull only where elemental Sn is a competing phase.", "r²SCAN can give a metal moments that are too large, or that the real one lacks, and can choose the wrong order.", "The moment on Ce is the spin alone, without the orbital moment, which opposes the spin and is usually larger."], "values": {"formation_energy_eV_per_atom": -0.242, "energy_above_hull_meV_per_atom": 17, "cohesive_energy_eV_per_atom": 4.06, "band_gap_eV": 0.0, "states_at_fermi_level_per_eV_per_atom": 0.39, "unenhanced_sommerfeld_coefficient_mJ_per_K2_per_mol_of_atoms": 0.92, "density_g_per_cm3": 8.68, "volume_Å3_per_atom": 15.76, "magnetic_order": "antiferromagnetic", "kind_of_order_is_decided_in_this_method": false, "net_moment_μB_per_formula_unit": 0.0, "formation_energy_with_spin_orbit_eV_per_atom": -0.242, "band_gap_with_spin_orbit_eV": 0.0, "states_at_fermi_level_with_spin_orbit_per_eV_per_atom": 0.42, "dimensions_of_bonding": 3, "is_polar": false, "nearest_neighbours_Å": {"Cu–Cu": 2.49, "Cu–Sn": 2.67, "Ce–Cu": 2.89}, "neighbours": {"Ce": "15 Cu at 2.89 to 3.36 Å and 4 Sn (1 at 3.29, 1 at 3.33 and 2 at 3.40 Å)", "Cu1": "8 Cu (5 at 2.50 to 2.54 and 3 at 2.88 to 3.07 Å), 1 Sn at 2.85 Å and 3 Ce (1 at 2.89 and 2 at 2.94 Å)", "Cu2": "7 Cu at 2.49 to 2.56 Å, 2 Sn at 2.82 Å and 3 Ce (2 at 3.26 and 1 at 3.36 Å) [icosahedron]", "Cu3": "5 Cu (2 at 2.51, 2 at 2.56 and 1 at 3.07 Å), 3 Sn (1 at 2.67 and 2 at 3.06 Å) and 3 Ce (2 at 2.97 and 1 at 3.12 Å)", "Cu4": "7 Cu at 2.49 to 2.53 Å, 2 Sn at 2.76 and 2.82 Å and 3 Ce (2 at 3.27 and 1 at 3.30 Å) [icosahedron]", "Sn": "10 Cu at 2.67 to 3.06 Å and 4 Ce (1 at 3.29, 1 at 3.33 and 2 at 3.40 Å)"}, "lowest_mixture_of_other_formulas": [{"formula": "Cu", "share_of_atoms": 0.571}, {"formula": "CeCuSn", "space_group": "F-43m", "share_of_atoms": 0.429, "formation_energy_eV_per_atom": -0.606, "structure_is_from": "OQMD"}], "energy_above_that_mixture_meV_per_atom": 17}, "structure": {"cell": {"a": 8.278, "b": 5.048, "c": 10.558}, "sites": [["Ce", "4c", 0.2455, 0.25, 0.0587], ["Cu", "4c", 0.0805, 0.25, 0.5167], ["Cu", "4c", 0.1781, 0.25, 0.7448], ["Cu", "4c", 0.4332, 0.25, 0.6068], ["Cu", "8d", 0.0707, 0.5004, 0.3124], ["Sn", "4c", 0.361, 0.25, 0.3604]], "relaxed_in": "r²SCAN", "before_relaxation": {"source": "a calculated one from the Materials Project", "space_group": "Pnma", "cell": {"a": 8.273, "b": 5.04, "c": 10.592}, "sites": [["Ce", "4c", 0.2446, 0.25, 0.0587], ["Cu", "4c", 0.0815, 0.25, 0.5162], ["Cu", "4c", 0.1811, 0.25, 0.7424], ["Cu", "4c", 0.4365, 0.25, 0.6076], ["Cu", "8d", 0.0685, 0.5004, 0.3131], ["Sn", "4c", 0.3599, 0.25, 0.3607]]}}, "notes_on_the_results": {"notes": ["The relaxed crystal is itself among the listed phases, one from the Materials Project, and the Materials Project or the COD lists a sample in its space group.", "The magnetic order is undecided, since a search that included doubled cells couldn't be completed, and an order in one may lie lower. Within the cell too, the lowest states are too close to rank with confidence."]}, "run_times": {"relaxation_and_ground_state": ["The learned potential PET-MAD, first guess at the structure, which DFT may not use (28 atoms): 16 s on 4 vCPUs (Intel Xeon).", "r²SCAN single point, with its SCF unconverged (28 atoms, 24 k-points, spin-polarised): 13 min on 4 vCPUs (Intel Xeon).", "r²SCAN single point, with its SCF unconverged, 6 runs (spin-polarised): from 12 min (56 atoms, 48 k-points, light settings) to 33 min (28 atoms, 256 k-points) on 16 vCPUs, summing to 1.8 h.", "r²SCAN single point, with its SCF unconverged, 2 runs (56 atoms, 128 k-points, spin-polarised): 31 min to 2.1 h each on 32 vCPUs.", "r²SCAN single point, 9 runs (spin-polarised): from 2.5 min (28 atoms, 90 k-points, light settings) to 17 min (28 atoms, 24 k-points) on 16 vCPUs (Intel Xeon), summing to 75 min.", "r²SCAN single point, 7 runs (spin-polarised): from 3.5 min (28 atoms, 90 k-points, light settings) to 65 min (28 atoms, 200 k-points) on 32 vCPUs, summing to 4.5 h.", "r²SCAN relaxation, with its SCF unconverged (28 atoms, 96 k-points, spin-polarised): 8.3 min on 16 vCPUs (Intel Xeon).", "r²SCAN relaxation (28 atoms, 96 k-points, spin-polarised, 6 steps): 58 min on 32 vCPUs (Intel Xeon).", "r²SCAN relaxation (28 atoms, 256 k-points, spin-polarised, 6 steps): 38 min on 16 vCPUs (Intel Xeon).", "r²SCAN single point, 3 runs: from 18 s (28 atoms, 90 k-points, light settings) to 14 min (56 atoms, 128 k-points, spin-polarised) on 16 vCPUs (Intel Xeon), summing to 23 min.", "r²SCAN relaxation (56 atoms, 48 k-points, spin-polarised, 8 steps): 12 min on 16 vCPUs (AMD EPYC).", "r²SCAN single point, out of memory (56 atoms, 128 k-points, spin-polarised): 4 s on 32 vCPUs (Intel Xeon).", "r²SCAN single point with band energies, with its SCF unconverged (28 atoms, 200 k-points, bands at 164 k-points, spin-polarised): 14 min on 16 vCPUs (Intel Xeon).", "r²SCAN single point with band energies (28 atoms, 200 k-points, bands at 164 k-points, spin-polarised): 30 min on 32 vCPUs (Intel Xeon).", "r²SCAN single point with density of states (28 atoms, 54 k-points, 432-point k-mesh for the density of states, spin-polarised): 18 min on 32 vCPUs (Intel Xeon).", "r²SCAN+SOC single point with density of states (28 atoms, 54 k-points, 432-point k-mesh for the density of states): 9.1 min on 16 vCPUs (Intel Xeon).", "Together these used 361 vCPU-hours."]}}